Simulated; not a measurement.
{"conductor": "NiAl (CsCl type)", "space_group": "Pm-3m (221)", "shape": "a free-standing wire along [100]", "atoms_in_the_bare_cut's_repeat": "Al28Ni28", "nominal_diameter_nm_at_r²SCAN's_lattice": 1.71, "series": ["The wires of NiAl (CsCl type) along [100]"], "about": "The ballistic conductance counts the channels that are open along the current, with the atoms at rest. It's the most that this perfect periodic structure could pass, with ideal contacts, and isn't a resistivity: a real line conducts far less once it's longer than a mean free path, and roughness can scatter its surface's states most.", "method": "Plane-wave PAW DFT in VASP, in r²SCAN, PBEsol and RPBE, at 450 eV, with the datasets Al and Ni, about 11 Å of vacuum and no dipole correction. The structure is r²SCAN's, and in PBEsol and RPBE it's scaled evenly to that method's own bulk volume, without being relaxed again. The self-consistent run, which gives the work function, has a Gaussian smearing of 0.06 eV, and k-points that span 60 Å or more. In its fixed potential we took the bands and their slopes at 66 k-points in r²SCAN, on a mesh that is 3 times as fine near the Fermi level. Our own script then continued each level linearly across its cell of that mesh, found the chemical potential at 300 K, and averaged the number of open channels over the electrons' energies. The bulk's values are calculated likewise, along the same direction. The nominal diameter and cross-section are those of a cylinder that holds the conductor's atoms at the bulk's mean volume for an atom. The excess energy is at 0 K, over as much of the bulk crystal as its atoms make. 1 fΩ m² is 10⁻¹⁵ Ω m², and one quantum is 77.5 µS.", "structure_found_by": "Of the round cuts of about this diameter through the crystal, we took the one that breaks the fewest bonds for its girth and keeps near the formula, by a count of bonds and not by DFT. It keeps r²SCAN's bulk lattice along its axis, in the shortest repeat. PBEsol relaxed all its atoms, both as cut and from a shaken start with no symmetry. The shaken one ended no lower, to within 14 meV, so r²SCAN then relaxed the other. Longer repeats and other packings weren't searched, so it needn't be the lowest form, and a real wire might reconstruct or break up. r²SCAN's relaxation has 0.1 eV of smearing, and k-points that span 40 Å or more. With those it also tried a start with parallel moments and one with mixed signs. No moment of 0.1 μB stayed that lowers the cell by 3 meV, so the final runs start with no spin.", "tests": "Our sums gave free electrons' exact conductance within 1% in one, two and three dimensions, but they can miscount at a node or a small gap, usually upwards, unless the mesh there is very fine. Several metals' bulk conductances are within about 1% of those that a second code, our DFT code, gave by another method, and CoSi's and CuAl2's within 3%. A finer mesh moved most tested bulks' by at most about 1%. In six wires, of Cu, Ru, Mo, NiAl, CoSi and NbAs, a cutoff of 600 eV, 5 Å more vacuum or denser k-points in the self-consistent run moved r²SCAN's conductance by at most 1.3%, its excess energy by 0.2% and its work function by 0.09 eV (2%). Two other settings matter more. ", "lab_check": "The conductance hasn't been checked against measurements. The work functions missed our check, on 24 clean faces of ten elements, in films of 1.5 nm or more, against Derry, Kern and Worth's recommended values (as arXiv:1902.07811 quotes them). On average r²SCAN's were 0.28 eV (5.9%) off, PBEsol's 0.20 eV (4.2%) and RPBE's 0.41 eV (8.7%), mostly too low, where our mark was 5%. Their changes between faces were 38 to 43% off, against a mark of 35%, though about 89% had the right sign.", "results": {"r²SCAN": {"ballistic_conductance_along": {"[100]": {"in_quanta_of_2e2_over_h": 24.1, "per_area_of_the_cross_section_per_fOhm_m2": 0.815, "the_bulk's_per_fOhm_m2": 0.988, "over_the_bulk's": 0.825, "quanta_with_the_chemical_potential_shifted_by_eV": {"-0.2": 23.5, "-0.1": 23.7, "+0.1": 23.9, "+0.2": 23.6}, "conductivity_over_the_bulk's_if_all_states_had_one_lifetime": 0.465}}, "density_of_states_at_the_chemical_potential_per_eV_and_atom_of_the_conductor": 0.512, "the_bulk's_density_of_states": 0.391, "work_function_eV": 4.54, "excess_energy_eV_per_atom": 0.388, "excess_energy_per_nominal_surface_J_m2": 2.27}, "PBEsol": {"lengths_scaled_by": 1.0003, "ballistic_conductance_along": {"[100]": {"in_quanta_of_2e2_over_h": 24.0, "per_area_of_the_cross_section_per_fOhm_m2": 0.809, "the_bulk's_per_fOhm_m2": 0.995, "over_the_bulk's": 0.813, "quanta_with_the_chemical_potential_shifted_by_eV": {"-0.2": 23.4, "-0.1": 23.8, "+0.1": 23.5, "+0.2": 23.8}, "conductivity_over_the_bulk's_if_all_states_had_one_lifetime": 0.448}}, "density_of_states_at_the_chemical_potential_per_eV_and_atom_of_the_conductor": 0.536, "the_bulk's_density_of_states": 0.401, "work_function_eV": 4.58, "excess_energy_eV_per_atom": 0.392, "excess_energy_per_nominal_surface_J_m2": 2.29}, "RPBE": {"lengths_scaled_by": 1.0186, "ballistic_conductance_along": {"[100]": {"in_quanta_of_2e2_over_h": 23.7, "per_area_of_the_cross_section_per_fOhm_m2": 0.772, "the_bulk's_per_fOhm_m2": 0.966, "over_the_bulk's": 0.799, "quanta_with_the_chemical_potential_shifted_by_eV": {"-0.2": 23.4, "-0.1": 23.7, "+0.1": 23.0, "+0.2": 23.6}, "conductivity_over_the_bulk's_if_all_states_had_one_lifetime": 0.432}}, "density_of_states_at_the_chemical_potential_per_eV_and_atom_of_the_conductor": 0.565, "the_bulk's_density_of_states": 0.425, "work_function_eV": 4.37, "excess_energy_eV_per_atom": 0.326, "excess_energy_per_nominal_surface_J_m2": 1.83}}, "agreement_on_the_conductance_per_area": {"[100]": {"range_across_methods_as_percent_of_their_mean": 5, "it_is": "below the bulk's in every method"}}, "inside_the_wire": {"about": "In r²SCAN. The shares of the conductance along [100] weigh each state by its projections on the atoms' spheres, which favour d orbitals.", "a_bond_joins_atoms_of_the_ideal_cut_within_A": 2.97, "percent_of_the_bulk's_bonds_lost": 14, "mean_change_in_a_bond's_length_percent": -0.7, "widest_distance_across_between_nuclei_A": 16.0, "percent_of_atoms_that_lost_a_bond": 50, "percent_of_the_conductance_on_those": 54}, "structure_in_r²SCAN": {"repeat_A": [[2.8616, 0.0, 0.0]], "currents'_directions": {"[100]": [1.0, 0.0, 0.0]}, "atoms_A": [["Ni", 0.0, 6.665, 10.961], ["Al", 1.431, 8.084, 12.363], ["Al", 1.431, 5.235, 12.362], ["Ni", 0.0, 6.665, 13.773], ["Al", 1.431, 8.093, 9.534], ["Ni", 0.0, 9.502, 10.95], ["Al", 1.431, 5.224, 9.54], ["Ni", 0.0, 9.497, 13.79], ["Ni", 0.0, 3.806, 10.974], ["Al", 1.431, 8.087, 15.202], ["Ni", 0.0, 3.826, 13.77], ["Al", 1.431, 5.247, 15.197], ["Ni", 0.0, 6.668, 8.147], ["Al", 1.431, 10.916, 12.376], ["Al", 1.431, 2.335, 12.386], ["Ni", 0.0, 9.518, 8.119], ["Al", 1.431, 10.943, 9.537], ["Ni", 0.0, 6.679, 16.58], ["Ni", 0.0, 3.818, 8.118], ["Al", 1.431, 2.384, 9.551], ["Al", 1.431, 10.921, 15.226], ["Al", 1.431, 8.085, 6.711], ["Ni", 0.0, 9.472, 16.606], ["Al", 1.431, 5.27, 6.702], ["Ni", 0.0, 12.312, 10.986], ["Al", 1.431, 2.424, 15.214], ["Ni", 0.0, 3.874, 16.602], ["Ni", 0.0, 12.298, 13.783], ["Ni", 0.0, 0.838, 10.962], ["Ni", 0.0, 0.847, 13.833], ["Al", 1.431, 8.07, 18.097], ["Al", 1.431, 5.301, 18.087], ["Al", 1.431, 11.072, 6.675], ["Ni", 0.0, 12.333, 8.223], ["Ni", 0.0, 6.694, 5.173], ["Al", 1.431, 2.336, 6.613], ["Al", 1.431, 13.776, 12.394], ["Ni", 0.0, 1.059, 8.123], ["Ni", 0.0, 9.537, 5.404], ["Ni", 0.0, 12.268, 16.58], ["Al", 1.431, 13.857, 9.52], ["Ni", 0.0, 3.861, 5.359], ["Al", 1.431, -0.47, 12.404], ["Al", 1.431, 10.977, 18.112], ["Ni", 0.0, 6.683, 19.423], ["Ni", 0.0, 1.149, 16.697], ["Al", 1.431, 2.461, 18.188], ["Al", 1.431, 13.802, 15.292], ["Al", 1.431, -0.372, 9.38], ["Ni", 0.0, 9.468, 19.34], ["Al", 1.431, -0.298, 15.453], ["Al", 1.431, 8.26, 3.978], ["Ni", 0.0, 3.97, 19.399], ["Al", 1.431, 5.153, 3.946], ["Ni", 0.0, 15.079, 11.035], ["Ni", 0.0, 15.038, 13.79]]}, "run_times": ["r²SCAN relaxation of a bulk crystal, in VASP, 2 runs (2 atoms): 11 to 27 s each on 16 vCPUs (AMD EPYC).", "r²SCAN bands of a bulk crystal, in VASP (2 atoms): 209 s on 16 vCPUs (AMD EPYC).", "PBEsol relaxation of a bulk crystal, in VASP, 2 runs (2 atoms): 7 to 8 s each on 16 vCPUs (AMD EPYC).", "PBEsol bands of a bulk crystal, in VASP (2 atoms): 84 s on 16 vCPUs (AMD EPYC).", "RPBE relaxation of a bulk crystal, in VASP, 2 runs (2 atoms): 8 to 10 s each on 16 vCPUs (AMD EPYC).", "RPBE bands of a bulk crystal, in VASP (2 atoms): 85 s on 16 vCPUs (AMD EPYC).", "PBEsol relaxation of a wire, in VASP, 2 runs (56 atoms): 2,440 to 3,105 s each on 32 vCPUs (Intel Xeon).", "r²SCAN relaxation of a wire, in VASP (56 atoms): 4,418 s on 32 vCPUs (AMD EPYC).", "r²SCAN single point of a wire, in VASP, 2 runs (56 atoms): 3,642 to 5,585 s each on 32 vCPUs (AMD EPYC).", "r²SCAN bands of a wire, in VASP (56 atoms): 9,851 s on 32 vCPUs (AMD EPYC).", "r²SCAN single point of a bulk crystal, in VASP (2 atoms): 51 s on 16 vCPUs (AMD EPYC).", "PBEsol bands of a wire, in VASP (56 atoms): 4,618 s on 32 vCPUs (Intel Xeon).", "PBEsol single point of a bulk crystal, in VASP (2 atoms): 22 s on 16 vCPUs (AMD EPYC).", "RPBE bands of a wire, in VASP (56 atoms): 4,990 s on 32 vCPUs (AMD EPYC).", "RPBE single point of a bulk crystal, in VASP (2 atoms): 22 s on 16 vCPUs (AMD EPYC)."]}